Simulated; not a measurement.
{"formula": "Rb3Mn2Br8", "space_group": "R-3m", "property": "band gap", "method": {"name": "HSE06, without phonons or spin–orbit coupling", "program": "dft", "known_error": "In our tests HSE06 and r²SCAN disagreed on which magnets are half-metals, as on Co₂MnSi and Co₂FeSi, and we have no test of one spin's gap against measurement."}, "notes": ["HSE06 exaggerates a metal's splitting of the spins, and can make a half-metal of one that really has no such gap, or no moments.", "The calculation keeps the crystal's symmetry, so it could miss a gap that needs orbitals or charges to order, or atoms to pair.", "The remaining notes are on the crystal's structure and ground state.", "r²SCAN+U+rVV10 can choose the wrong magnetic order, or give one to a crystal that really has none."], "caution": "The crystal's structure or ground state is in some doubt; see the notes after the results.", "structure": {"cell": {"a": 7.372, "c": 28.85}, "sites": [["Rb", "3a", 0, 0, 0], ["Rb", "6c", 0, 0, 0.2047], ["Mn", "6c", 0, 0, 0.4033], ["Br", "6c", 0, 0, 0.3186], ["Br", "18h", 0.1579, 0.8421, 0.1041]], "relaxed_in": "r²SCAN+U+rVV10 (U = 1.7 eV on Mn)", "starting_structure": "a calculated one from the Alexandria database"}, "values": {"band_gap_eV": 0.0, "gap_of_one_spin_eV": 5.43, "sizes_of_the_largest_moments_within_atomic_spheres_μB": {"Mn": 4.25}}, "ground_state": {"method": "r²SCAN+U+rVV10", "program": "dft", "energy_above_hull_meV_per_atom": 82, "band_gap_eV": 0.0, "magnetic_order": "ferromagnetic", "kind_of_order_is_decided_in_this_method": false}, "notes_on_the_results": {"notes": ["It is a half-metal in HSE06: the minority spin has a gap of 5.43 eV, with the Fermi level about 0.9 eV above the gap's lower edge.", "In r²SCAN+U+rVV10 it is a half-metal too.", "The remaining notes are on the crystal's structure and ground state.", "The magnetic order is undecided, since the lowest states are too close to rank with confidence.", "The crystal comes out as a metal with its U, which suits insulators: a U favours moments, and an order of charges or orbitals that would open a gap can be missed."]}, "run_times": {"this_property": ["HSE06 single point with band energies (13 atoms, 49 k-points, bands at 5 k-points, spin-polarised): 60 s on 16 vCPUs (AMD EPYC).", "HSE06 single point with band energies (13 atoms, 49 k-points, bands at 5 k-points, spin-polarised): 57 s on 32 vCPUs (Intel Xeon).", "PBEsol+U single point, 2 runs (13 atoms, 2×2×2 k-mesh, spin-polarised): 10 s each on 4 vCPUs (AMD EPYC).", "PBEsol+U search for the lowest filling of the orbitals (13 atoms, 2×2×2 k-mesh, spin-polarised, light settings): 15 s on 4 vCPUs (AMD EPYC).", "Together these used 49 vCPU-minutes."]}}